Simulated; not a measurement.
{"formula": "SrCa2Zn2", "space_group": "Cmmm", "property": "Bader charges", "method": {"name": "r²SCAN, with Bader's analysis of the density", "program": "our DFT code", "known_error": "In our tests on over 100 crystals, our DFT code's and VASP's mean charges of an element differed by 0.01 e in the median, and by about 0.3 e at most, in perchlorates, where our DFT code's match a calculation with all the electrons."}, "notes": ["A Bader charge is not an oxidation state: in a salt it's usually smaller, and in an alloy it also counts how the atoms share the space.", "Our own script averages the atoms' charges, and gives any maximum of the density on a bond between two like atoms of a non-metal or metalloid to those atoms.", "Electrons between the atoms, as in an electride, count as an atom's unless the density has a maximum there."], "caution": "Some of these results are doubtful; see the notes after them.", "structure": {"cell": {"a": 4.402, "b": 16.538, "c": 4.371}, "sites": [["Sr", "2a", 0, 0, 0], ["Ca", "4j", 0, 0.3439, 0.5], ["Zn", "4i", 0, 0.2079, 0]], "relaxed_in": "r²SCAN", "starting_structure": "a calculated one from the Alexandria database"}, "values": {"mean_charges_e": {"Sr": null, "Ca": 1.07, "Zn": -1.38}, "mean_basin_volumes_Å3": {"Sr": 32.2, "Ca": 22.6, "Zn": 37.4}, "electrons_outside_the_atoms_per_formula_unit": null}, "ground_state": {"method": "r²SCAN", "program": "our DFT code", "energy_above_hull_meV_per_atom": 11, "magnetic_order": "none"}, "notes_on_the_results": {"notes": ["The density has maxima away from the nuclei, whose 0.32 electrons per formula unit belong to no atom.", "Some are so faint that a small change of the density could remove them. Sr has +0.94 e with them and about +0.72 without, so its charge is not settled.", "The basins leave out 4% of the cell, where the density is under 0.001 electrons per bohr³ or belongs to no atom."]}, "run_times": {"this_property": ["Our DFT code, r²SCAN single point with Bader charges (5 atoms, 576 k-points): 17 s on 4 vCPUs (AMD EPYC)."]}}